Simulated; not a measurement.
{"formula": "SrMg9In3", "space_group": "C2/m", "property": "electric field gradients and quadrupole couplings", "method": {"name": "r²SCAN", "program": "dft", "known_error": "In our tests on 74 crystals, 83 quadrupole couplings of various elements lay typically 10% from the measured ones, and within 25% four times in five, though small ones can be far off."}, "notes": ["The gradients are for atoms at rest. Vzz is the tensor's principal value of largest size. A coupling is the size of eQVzz/h, for the isotope's tabulated quadrupole moment Q (Stone, IAEA, INDC(NDS)-0833, 2021). A site's number counts its element's sites in the structure's order.", "Spin–orbit coupling is left out, which can move the gradients at and beside In. In our tests it moved some heavy elements' by next to nothing, and Bi's in Bi₂Se₃ by over half."], "caution": "Some of these results are doubtful; see the notes after them.", "values": {"sites": {"Sr": {"Vzz_1e21_V_per_m2": -2.08, "asymmetry": 0.18, "isotope": "87Sr", "quadrupole_coupling_size_MHz": 15.3, "highest_NQR_line_MHz": 2.55}, "Mg1": {"Vzz_1e21_V_per_m2": 0.15, "asymmetry": 0.69, "isotope": "25Mg", "quadrupole_coupling_size_MHz": 0.736, "highest_NQR_line_MHz": 0.205}, "Mg2": {"Vzz_1e21_V_per_m2": 0.47, "asymmetry": 0.63, "isotope": "25Mg", "quadrupole_coupling_size_MHz": 2.27, "highest_NQR_line_MHz": 0.638}, "Mg3": {"Vzz_1e21_V_per_m2": 0.53, "asymmetry": 0.76, "isotope": "25Mg", "quadrupole_coupling_size_MHz": 2.54, "highest_NQR_line_MHz": 0.7}, "In1": {"Vzz_1e21_V_per_m2": -2.45, "asymmetry": 0.15, "Vzz_axis": "at 33° to its shortest bond (to Mg)", "isotope": "115In", "quadrupole_coupling_size_MHz": 45.7, "highest_NQR_line_MHz": 7.6}, "In2": {"Vzz_1e21_V_per_m2": 5.51, "asymmetry": 0.8, "Vzz_axis": "at 72° to its shortest bond (to Mg)", "isotope": "115In", "quadrupole_coupling_size_MHz": 103, "highest_NQR_line_MHz": 16.2}}}, "structure": {"cell": {"a": 6.024, "b": 14.504, "c": 7.87, "beta": 112.37}, "sites": [["Sr", "2a", 0, 0, 0], ["Mg", "2c", 0, 0, 0.5], ["Mg", "8j", 0.1088, 0.391, 0.2166], ["Mg", "8j", 0.1721, 0.178, 0.3554], ["In", "2d", 0, 0.5, 0.5], ["In", "4e", 0.25, 0.25, 0]], "relaxed_in": "r²SCAN", "starting_structure": "a calculated one from the Alexandria database"}, "ground_state": {"method": "r²SCAN", "program": "dft", "energy_above_hull_meV_per_atom": 32, "magnetic_order": "none"}, "notes_on_the_results": {"notes": ["At In1, a coarser mesh of k-points changes the gradient by 11%.", "By Löwdin's projections, In1's p orbital along the axis of Vzz holds 1.21 electrons, and the two across it 1.21 each on average; In2's p orbital along the axis of Vzz holds 0.84 electrons, and the two across it 1.22 each on average. These counts move charge from anions to cations, so they compare only between sites with like neighbours, and to about 0.03 electron. In our tests such counts followed large changes of a gradient, but not always those of about 10%.", "At Sr, Mg1, Mg2 and Mg3, a coarser mesh of k-points may change the gradient by up to a quarter, or by 0.04 × 10²¹ V/m² where it is small.", "Where the asymmetry is near 1, Vzz's sign and axis say little."]}, "run_times": {"this_property": ["r²SCAN single point with electric field gradients, 2 runs (13 atoms): 16 s (375 k-points) and 26 s (768 k-points) on 16 vCPUs (AMD EPYC).", "r²SCAN single point (13 atoms, 375 k-points): 20 s on 16 vCPUs (AMD EPYC).", "Together these used 17 vCPU-minutes."]}}